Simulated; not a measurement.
{"formula": "DyWO4Cl", "space_group": "C2/m", "property": "relaxed structure and formation energy", "method": {"name": "r²SCAN", "program": "our DFT code", "known_error": "On compounds of trivalent lanthanides with 4f in the core in our tests, it missed measured volumes by 1.5% and five formation enthalpies by 0.1 eV per atom on average. Its competing phases and elements may have used any of our builds. Put on one zero, their energies agreed within 0.13 meV per atom in nine of ten, but about one magnetic run in fifty ended in another state."}, "notes": ["A learned potential took the relaxation's first steps, and DFT finished it. No distortion of lower symmetry was looked for, except any that an order of spins or orbitals brings, so the crystal may be unstable against one.", "The values with spin–orbit coupling rest on a further run, with no atom moved. All the others leave it out. In our tests on six compounds, our DFT code and VASP differed by 0.01 eV per atom on average in the coupling's effect on the formation energy.", "The hull is built from a list of measured and predicted phases of these elements, in the same method. Most of those were relaxed by a learned potential and then loosely by DFT, which in a few left the potential's cell as it was.", "A label such as O1 counts that element's sites, in the structure's order.", "Our list of phases has no other structure of this formula, so none was compared.", "Dy is calculated as trivalent, with its 4f electrons held in the core, so their moment and levels are left out. Its PAW file is pslibrary's, regenerated with an added f projector that was set by agreement with VASP.", "Holding 4f in the core leaves false steps in formation energy from one lanthanide to the next. In our tests against measurement, and relative to La₂O₃, the sesquioxides in plain r²SCAN are bound too weakly by 0.4 eV for each Pr, 0.25 for Nd and 0.1 for Sm, and too strongly by up to 0.1 for Tb to Er and 0.2 for Tm. Gd's and Lu's, with 4f in the valence, are 0.15 and 0.2 too weak on that scale. The steps are smaller in alloys. The energy above the hull mostly cancels these steps. A frozen 4f shell overstates the lanthanides' contraction. In our r²SCAN tests against measured cells, insulators' volumes were typically 2% too large with Pr or Nd and 1 to 2% too small with Dy to Tm, against 0.5% too large with Y, La or Lu.", "The gap in r²SCAN is usually too narrow, but the 4f levels that are left out, above all Pr's and Tb's, can really lie inside a wide gap, and make the real one narrower still.", "Its values with spin–orbit coupling are our DFT code's without it, plus the changes that VASP finds in r²SCAN, since our DFT code can't add it with our PAW files that hold 4f electrons in the core."], "structure": {"cell": {"a": 10.259, "b": 7.243, "c": 6.844, "beta": 107.53}, "sites": [["Dy", "4i", 0.2231, 0, 0.1132], ["W", "4i", 0.3631, 0, 0.733], ["O", "4i", 0.2968, 0, 0.4648], ["O", "4i", 0.4564, 0, 0.1948], ["O", "8j", 0.2005, 0.3095, 0.1552], ["Cl", "4i", 0.0095, 0, 0.7644]], "relaxed_in": "r²SCAN", "before_relaxation": {"source": "a calculated one from the Materials Project", "space_group": "C2/m", "cell": {"a": 10.394, "b": 7.371, "c": 6.982, "beta": 107.61}, "sites": [["Dy", "4i", 0.2225, 0, 0.1187], ["W", "4i", 0.3633, 0, 0.734], ["O", "4i", 0.2964, 0, 0.4649], ["O", "4i", 0.4544, 0, 0.195], ["O", "8j", 0.1995, 0.308, 0.1542], ["Cl", "4i", 0.0115, 0, 0.7715]]}}, "values": {"formation_energy_eV_per_atom": -2.854, "energy_above_hull_meV_per_atom": 0, "band_gap_eV": 3.6, "gap_is_direct": false, "least_direct_gap_eV": 3.96, "density_g_per_cm3": 6.11, "volume_Å3_per_atom": 17.32, "magnetic_order_without_4f_moments": "none", "formation_energy_with_spin_orbit_eV_per_atom": -2.836, "band_gap_with_spin_orbit_eV": 3.56, "least_direct_gap_with_spin_orbit_eV": 3.91, "dimensions_of_bonding": 3, "is_polar": false, "nearest_neighbours_Å": {"W–O": 1.76, "Dy–O": 2.28, "Dy–Cl": 2.71}, "neighbours": {"Dy": "6 O (2 at 2.28, 2 at 2.29 and 2 at 2.60 Å) and 2 Cl at 2.71 and 2.76 Å [DyO₆Cl₂ triangular dodecahedron]", "W": "4 O (1 at 1.76, 1 at 1.77 and 2 at 1.79 Å) [WO₄ tetrahedron, angles 101 to 112°]", "O1": "1 W at 1.76 Å and 1 Dy at 2.29 Å", "O2": "1 W at 1.77 Å and 1 Dy at 2.29 Å", "O3": "1 W at 1.79 Å and 2 Dy at 2.28 and 2.60 Å", "Cl": "2 Dy at 2.71 and 2.76 Å (106° apart)"}, "shortest_distances_of_other_pairs_Å": {"Dy–W": 3.33, "W–W": 3.88}, "lowest_mixture_of_other_formulas": [{"formula": "Dy2W3O12", "space_group": "C2/c", "share_of_atoms": 0.809, "formation_energy_eV_per_atom": -2.882, "structure_is_from": "the Materials Project"}, {"formula": "DyCl3", "space_group": "Cmcm", "share_of_atoms": 0.191, "formation_energy_eV_per_atom": -2.631, "structure_is_from": "the Materials Project"}], "energy_above_that_mixture_meV_per_atom": -20}, "notes_on_the_results": {"notes": ["Through its 6 O and 2 Cl, Dy shares edges with 3 Dy and 1 W, and corners with 4 W. Through its 4 O, W shares an edge with 1 Dy, and corners with 4 Dy.", "The formation energy is relative to hcp Dy (taken without spin, though weak 5d moments would lower that metal by about 20 meV per atom in r²SCAN with 4f frozen), bcc W, O₂ molecules and Cl₂ molecules.", "The relaxed crystal is itself among the listed phases, one from the Materials Project, and the Materials Project or the COD lists a sample in its space group.", "No moments survive from a start with parallel spins.", "The band gap is indirect, from the zone-boundary point k = (0.5, 0.5, 0) to the zone-boundary point k = (0, 0, 0.5). The least direct gap lies at a point near k = (0.03, 0, 0.11). Here k is in the reciprocal axes of the conventional cell.", "In VASP's r²SCAN, the gap with spin–orbit coupling is 3.57 eV, against 3.61 eV without it."]}, "run_times": {"relaxation_and_ground_state": ["Our DFT code, r²SCAN single point (14 atoms, 48 k-points, spin-polarised): 23 s on 4 vCPUs (AMD EPYC).", "Our DFT code, r²SCAN single point (14 atoms, 180 k-points): 7 s on 16 vCPUs (AMD EPYC).", "Our DFT code, r²SCAN relaxation (14 atoms, 48 k-points, 7 steps): 10 s on 16 vCPUs (AMD EPYC).", "Our DFT code, r²SCAN single point with band energies, 2 runs (14 atoms, 48 k-points): 9 s (bands at 70 k-points) and 12 s (bands at 106 k-points) on 16 vCPUs (AMD EPYC).", "Our DFT code, r²SCAN single point with band energies (14 atoms, 48 k-points, bands at 26 k-points): 12 s on 4 vCPUs (AMD EPYC)."]}}